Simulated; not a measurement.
{"formula": "ZrS", "space_group": "P4/nmm", "property": "plasma frequency and Fermi velocity", "method": {"name": "r²SCAN", "program": "The DFT code and BoltzTraP2 26.3.1", "known_error": "In our tests on 28 metals, its plasma frequencies missed the measured ones by 13% in the median and were mostly too high, most of all in the magnets Fe and FeSn, at 1.7 and 2.6 times the measured."}, "notes": ["BoltzTraP2 interpolated the bands from 630 irreducible k-points. The sums over the Fermi surface are at 300 K, without spin–orbit coupling. The plasma frequency is Drude's, unscreened. All electrons are taken to have one mean free path λ, which isn't calculated. Correlations that make electrons heavier are left out."], "values": {"plasma_frequency_eV": 5.89, "rms_fermi_velocity_1e5_m_per_s": 6.13, "resistivity_times_mean_free_path_1e-16_ohm_m2": 9.59, "lowest_plasma_frequency_eV": 2.68, "highest_plasma_frequency_eV": 6.96, "resistivity_times_mean_free_path_along_best_axis_1e-16_ohm_m2": 7.2, "resistivity_times_mean_free_path_along_worst_axis_1e-16_ohm_m2": 28.4}, "structure": {"origin_choice": 2, "cell": {"a": 3.602, "c": 5.552}, "sites": [["Zr", "2c", 0.25, 0.25, 0.1861], ["S", "2c", 0.25, 0.25, 0.7036]], "relaxed_in": "r²SCAN", "starting_structure": "a calculated one from the Materials Project"}, "ground_state": {"method": "r²SCAN", "program": "dft", "energy_above_hull_meV_per_atom": 197, "magnetic_order": "none"}, "notes_on_the_results": {"notes": ["The plasma frequency is 6.96 eV in the ab plane and 2.68 along c, with a root mean square of 5.89.", "The resistivity times λ is 7.20 × 10⁻¹⁶ Ω m² in the ab plane and 28.4 along c, with a harmonic mean of 9.59.", "The remaining notes are on the crystal's structure and ground state.", "The crystal lies 197 meV per atom above another structure of this formula, one built by analogy with a form of HfS, in space group P-6m2."]}, "run_times": {"this_property": ["r²SCAN single point with band energies, 5 runs (4 atoms, 640 k-points): from 4 s (bands at 105 k-points) to 11 s (bands at 630 k-points) on 4 vCPUs (AMD EPYC), summing to 35 s.", "BoltzTraP2, band interpolation and Boltzmann transport, 3 runs (4 atoms, 5 bands): from 8 s (105 irreducible k-points) to 11 s (630 irreducible k-points) on 4 vCPUs (AMD EPYC), summing to 27 s.", "Together these used 4.1 vCPU-minutes."]}}